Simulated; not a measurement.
{"formula": "Ba3Rh2In4", "space_group": "C2/m", "property": "relaxed structure and formation energy", "method": {"name": "r²SCAN", "program": "dft", "known_error": "On alloys and other crystals with few anions or none in our tests, it missed measured formation enthalpies by 0.05 eV per atom and volumes by 1.5% on average. Its competing phases and elements may have used any of our builds. Put on one zero, their energies agreed within 0.13 meV per atom in nine of ten, but about one magnetic run in fifty ended in another state."}, "notes": ["A learned potential took the relaxation's first steps, and DFT finished it. No distortion of lower symmetry was looked for, except any that an order of spins or orbitals brings, so the crystal may be unstable against one.", "The hull is built from a list of measured and predicted phases of these elements, in the same method. Most of those were relaxed by a learned potential and then loosely by DFT, which in a few left the potential's cell as it was.", "In our tests the cohesive energies of 22 transition metals missed by 0.4 eV per atom on average, and a compound carries its elements' errors in proportion.", "The states at the Fermi level are averaged over about 0.1 eV.", "A label such as Ba1 counts that element's sites, in the structure's order.", "The formation energy is relative to bcc Ba, fcc Rh and tetragonal In.", "Our list of phases has no other structure of this formula, so none was compared."], "values": {"formation_energy_eV_per_atom": -0.512, "energy_above_hull_meV_per_atom": 50, "cohesive_energy_eV_per_atom": 3.47, "band_gap_eV": 0.0, "states_at_fermi_level_per_eV_per_atom": 0.66, "unenhanced_sommerfeld_coefficient_mJ_per_K2_per_mol_of_atoms": 1.56, "density_g_per_cm3": 6.67, "volume_Å3_per_atom": 29.81, "magnetic_order": "none", "dimensions_of_bonding": 3, "is_polar": false, "nearest_neighbours_Å": {"Rh–In": 2.64, "Ba–Rh": 3.09, "Ba–In": 3.53}, "neighbours": {"Ba1": "8 In (4 at 3.59, 2 at 3.69 and 2 at 3.75 Å) and 4 Ba at 4.04 Å [distorted cuboctahedron]", "Ba2": "4 Rh (1 at 3.09, 2 at 3.54 and 1 at 3.69 Å), 8 In at 3.53 to 3.71 Å and 3 Ba (2 at 4.04 and 1 at 4.05 Å)", "Rh": "4 In (1 at 2.64, 1 at 2.69 and 2 at 2.70 Å), 4 Ba (1 at 3.09, 2 at 3.54 and 1 at 3.69 Å) and 2 Rh at 3.34 Å", "In1": "3 Rh (1 at 2.69 and 2 at 2.70 Å), 1 In at 3.49 Å and 6 Ba at 3.53 to 3.75 Å", "In2": "1 Rh at 2.64 Å, 2 In at 3.23 Å and 6 Ba (2 at 3.59, 2 at 3.69 and 2 at 3.71 Å)"}, "lowest_mixture_of_other_formulas": [{"formula": "Ba3Rh4In4", "space_group": "I-43m", "share_of_atoms": 0.407, "formation_energy_eV_per_atom": -0.53, "structure_is_from": "OQMD"}, {"formula": "BaIn", "space_group": "Cmcm", "share_of_atoms": 0.296, "formation_energy_eV_per_atom": -0.579, "structure_is_from": "the Materials Project"}, {"formula": "BaRhIn2", "space_group": "Cmcm", "share_of_atoms": 0.296, "formation_energy_eV_per_atom": -0.59, "structure_is_from": "the Materials Project"}], "energy_above_that_mixture_meV_per_atom": 50}, "structure": {"cell": {"a": 12.065, "b": 4.989, "c": 8.974, "beta": 96.67}, "sites": [["Ba", "2a", 0, 0, 0], ["Ba", "4i", 0.3941, 0, 0.3076], ["Rh", "4i", 0.299, 0, 0.6124], ["In", "4i", 0.1188, 0, 0.4057], ["In", "4i", 0.2894, 0, 0.9044]], "relaxed_in": "r²SCAN", "before_relaxation": {"source": "a calculated one from the Alexandria database", "space_group": "C2/m", "cell": {"a": 12.058, "b": 5.015, "c": 9.088, "beta": 96.84}, "sites": [["Ba", "2a", 0, 0, 0], ["Ba", "4i", 0.3945, 0, 0.3059], ["Rh", "4i", 0.2982, 0, 0.6128], ["In", "4i", 0.1165, 0, 0.4045], ["In", "4i", 0.2904, 0, 0.9052]]}}, "notes_on_the_results": {"notes": ["No lower state came from starting with parallel or opposed spins."]}, "run_times": {"relaxation_and_ground_state": ["The learned potential PET-MAD, first guess at the structure, which DFT may not use (9 atoms): 10 s on 4 vCPUs (AMD EPYC).", "r²SCAN single point, 5 runs (9 atoms): from 12 s (120 k-points, light settings) to 29 s (50 k-points, spin-polarised) on 4 vCPUs (AMD EPYC), summing to 78 s.", "r²SCAN single point, 8 runs: from 7 s (9 atoms, 120 k-points, spin-polarised, light settings) to 37 s (18 atoms, 80 k-points, spin-polarised, light settings) on 16 vCPUs (AMD EPYC), summing to 2.3 min.", "r²SCAN relaxation (9 atoms, 180 k-points, 6 steps): 16 s on 16 vCPUs (AMD EPYC).", "r²SCAN single point with band energies (9 atoms, 200 k-points, bands at 234 k-points): 16 s on 16 vCPUs (AMD EPYC).", "Together these used 51 vCPU-minutes."]}}